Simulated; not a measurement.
{"what": "The passage of one W atom through monolayer 1H-MoTe₂ with two Te vacancies, one in each face and as close as they can be.", "series": ["Metals through monolayer 1H-MoTe₂ with two Te vacancies, one in each face and as close as they can be (the metal changes)", "W through openings in monolayer 1H-MoTe₂ (the opening changes)", "W through sheets with two chalcogen vacancies, one in each face and as close as they can be (the sheet changes)"], "method": "Plane-wave PAW DFT in our DFT code, with a smooth cutoff about 450 eV, Gaussian smearing of 0.01 eV, a dipole correction and a search for lower electronic states at each minimum and top. Structures, and every value that names no other method, are from r²SCAN+rVV10 on Γ alone, at its own lattice constant. The values of HSE06+rVV10, rev-vdW-DF2, RPBE are single points at those structures, and not their own minima or saddles. HSE06's rVV10 has our DFT code's own fitted damping. RPBE has no dispersion. Each value under energies includes the change that r²SCAN+rVV10 gave on a Γ-centred 3×3 k-mesh. The periodic cell is neutral, with one guest, and the sheet free-standing, with no substrate, metal film or field. Energies are static, with no zero-point or thermal terms, and with collinear spin and no spin–orbit coupling.", "search": "The learned potential PET-MAD-S 1.6 proposed the structures: it dropped the atom on up to ten spots of each face (or of one, where they're alike) and put it at 16 random places in the sheet, all within 2.6 Å of the defect's middle, and relaxed 14 ways through, of which 2 had their minima relaxed in DFT. The minima and tops given here were then relaxed in r²SCAN+rVV10, with every atom free and the cell fixed, the tops by a climbing elastic band. The atom was also dropped into the widest channel in r²SCAN+rVV10 itself. The path is the lowest over all those hops, which may be joined through copies by symmetry. Hops that looked far lower than the highest weren't climbed. No path was tried on which the atom stays behind in place of one of the sheet's, so a lower route may exist. The landings and the path were chosen on the coarser k-mesh. In choosing the deepest minimum, three more within 0.15 eV of the lowest were also compared on the finer one.", "lab_check": "The barriers are unchecked, as we found no measured one for a metal's passage through a known opening. Against related measurements, mostly on supported sheets or bulk crystals, r²SCAN+rVV10 missed two of our marks. Taking a top under the free atom's energy plus 0.3 eV as passable, it gave 4 of 5 reported outcomes (3 of them inferred with DFT's help), but not the only one that was blocked, Au at bilayer silica. For K on graphene it gave a binding 46% (0.46 eV) stronger, and a height just over 7% lower, than those on graphite, against marks of 25% and 7%. It met our marks on 6 bond lengths in graphene's holes (1.2% off on average; 4 are EXAFS fits of N-doped carbon powders) and on adatoms' sites and magnetism (5 of 6 right, but not Co's site).", "known_errors": "The search can miss a lower path or minimum. A second one, with other random starts and twice the effort, moved 5 of 58 random cases' barriers by over 0.1 eV: one down by 0.4 eV (53%), and four up by 8 to 14%. Another learned potential led DFT to a barrier over 0.1 eV lower in 2 of 27 (by 4 to 5%), and to such a deeper minimum in 1 of 28 (by 7% of its binding). Cells about twice as large moved 10 barriers by 0.05 eV on average (1.5% of their mean, but 45% of the smallest), and their binding energies by up to 7%, though the cases that depend most on the k-mesh weren't among them. In 4 cases VASP, on the same structures, differed by up to 0.02 eV in the barrier (at most 8%) and up to 0.13 eV in the binding energy (29% of that one).", "definitions": "A minimum counts if the guest has pulled none of the sheet's atoms from its place and lies within 3.4 Å of the defect's axis, or else only where no other was found. A landing is the lowest such one that an atom dropped from that side relaxed into, which can lie within the sheet, or at which the proposed paths stopped at over 2.3 Å from the middle on that side, if the way from there has the same top. A barrier is the path's top over that landing, so it leaves out the energy to get away again afterwards. The binding energy is the free atom's and the empty sheet's, less that of the deepest minimum that counts, which needn't lie on the path. A height is over the sheet's middle plane, as that lies about the atom. The solid metal is bcc W.", "doubts": ["Some of these results are doubtful; see the notes after them."], "empty_sheet": {"cell": "Mo21Te40", "unstrained_lattice_constant_A": 3.54, "faces_are_alike": true, "widest_straight_channel_radius_to_the_nuclei_A": 1.87, "cell_moment_muB": {"r²SCAN+rVV10": 0.0, "HSE06+rVV10": 0.0, "rev-vdW-DF2": 0.0, "RPBE": 0.0}, "highest_filled_and_lowest_empty_level_from_the_upper_vacuum_eV": {"r²SCAN+rVV10": [-5.1, -4.03], "HSE06+rVV10": [-5.35, -3.89]}, "about": "This is the lowest form that was found from starts near the plain cut. One whose atoms have hopped to other sites could be lower.", "largest_move_as_the_opening_relaxed_A": 0.45}, "free_atom_moment_muB": {"r²SCAN+rVV10": 6.0, "HSE06+rVV10": 6.0, "rev-vdW-DF2": 6.0, "RPBE": 6.0}, "outcome": "In r²SCAN+rVV10 the opening holds the atom 4.4 eV more tightly than the perfect sheet does, so getting away costs more than passing.", "energies": {"barrier_from_above_eV": {"r²SCAN+rVV10": 0.95, "HSE06+rVV10": 1.01, "rev-vdW-DF2": 0.94, "RPBE": 0.9}, "binding_energy_eV": {"r²SCAN+rVV10": 6.06, "HSE06+rVV10": 6.35, "rev-vdW-DF2": 6.67, "RPBE": 5.46}, "top_over_the_free_atom_eV": {"r²SCAN+rVV10": -5.11, "HSE06+rVV10": -5.34, "rev-vdW-DF2": -5.73, "RPBE": -4.55}, "deepest_minimum_over_the_solid_metal_eV": {"r²SCAN+rVV10": 2.29}, "top_over_the_solid_metal_eV": {"r²SCAN+rVV10": 3.24}, "deepest_minimum_over_an_adatom_on_the_perfect_sheet_eV": {"r²SCAN+rVV10": -4.42, "HSE06+rVV10": -4.65, "rev-vdW-DF2": -4.91, "RPBE": -4.39}, "top_over_an_adatom_on_the_perfect_sheet_eV": {"r²SCAN+rVV10": -3.47, "HSE06+rVV10": -3.65, "rev-vdW-DF2": -3.97, "RPBE": -3.49}}, "agreement": {"barrier_from_above": "The 4 functionals span 0.11 eV (12% of r²SCAN+rVV10's value), and agree on the sign.", "binding_energy": "The 4 functionals span 1.21 eV (20% of r²SCAN+rVV10's value), and agree on the sign.", "top_over_the_free_atom": "The 4 functionals span 1.18 eV (23% of r²SCAN+rVV10's value), and agree on the sign."}, "rates": {"about": "log₁₀ of the passages a second of an atom at the upper landing, by Arrhenius's law with an assumed, and not calculated, attempt frequency of 10¹³ per second. It leaves out getting away on the far side, and the atom's leaving by easier ways.", "at_100_C": {"r²SCAN+rVV10": 0.2, "HSE06+rVV10": -0.6, "rev-vdW-DF2": 0.3, "RPBE": 0.8, "spread_in_decades": 1.5}, "at_400_C": {"r²SCAN+rVV10": 5.9, "HSE06+rVV10": 5.4, "rev-vdW-DF2": 6.0, "RPBE": 6.3, "spread_in_decades": 0.8}}, "landing_from_above": {"height_A": 1.44, "nearest_neighbours_A": {"Mo": [2.39, 2.44, 2.45], "Te": [3.1]}, "guest_hirshfeld_moment_muB": 0.03, "guest_bader_charge_e": 0.12, "sheet_bonds_opened": ["Mo–Mo from 2.76 to 3.46 Å", "Mo–Mo from 2.76 to 3.66 Å"], "largest_move_of_a_sheet_atom_A": 0.49, "cell_moment_muB": {"r²SCAN+rVV10": 0.0, "HSE06+rVV10": 0.0, "rev-vdW-DF2": 0.0, "RPBE": 0.0}, "highest_filled_and_lowest_empty_level_from_the_upper_vacuum_eV": {"r²SCAN+rVV10": [-4.7, -4.07], "HSE06+rVV10": [-5.04, -4.09]}}, "top_of_the_path": {"height_A": 1.57, "nearest_neighbours_A": {"Mo": [2.36, 2.45, 3.2], "Te": [2.7, 3.01, 3.01]}, "guest_hirshfeld_moment_muB": 0.63, "guest_bader_charge_e": 0.29, "sheet_bonds_opened": ["Mo–Te from 2.76 to 3.85 Å", "Mo–Mo from 2.76 to 3.46 Å"], "largest_move_of_a_sheet_atom_A": 0.71, "cell_moment_muB": {"r²SCAN+rVV10": 0.0, "HSE06+rVV10": 0.0, "rev-vdW-DF2": 0.0, "RPBE": 0.0}, "highest_filled_and_lowest_empty_level_from_the_upper_vacuum_eV": {"r²SCAN+rVV10": [-4.84, -4.54], "HSE06+rVV10": [-5.16, -4.59]}, "energy_of_bending_the_sheet_alone_eV": 2.59}, "path": {"about": "From above to below, in r²SCAN+rVV10, without the finer mesh. Energies count from the landing from above, and the images' include the smearing's entropy.", "steps": [{"minimum_eV": 0.0, "height_A": 1.44, "nearest_neighbours_A": {"Mo": [2.39, 2.44, 2.45], "Te": [3.1]}}, {"hop": "climbed", "top_eV": 0.1, "images_height_A": [1.44, 1.45, 1.45, 1.43, 1.42], "images_eV": [0.0, 0.01, 0.04, 0.1, 0.04], "images_cell_moment_muB": [0.0, 0.0, 0.0, 2.0, 2.0]}, {"minimum_eV": 0.04, "height_A": 1.42, "nearest_neighbours_A": {"Mo": [2.43, 2.43, 2.43]}}, {"hop": "climbed", "top_eV": 0.91, "images_height_A": [1.42, 1.43, 1.59, 1.57, 1.07, 0.93], "images_eV": [0.04, 0.02, 0.73, 0.91, 0.59, 0.23], "images_cell_moment_muB": [2.0, 0.0, 0.0, 0.0, 0.0, 0.0]}, {"minimum_eV": 0.23, "height_A": 0.93, "nearest_neighbours_A": {"Mo": [2.44, 2.54, 3.02, 3.29], "Te": [2.75, 2.81, 2.81, 2.87]}}, {"hop": "climbed", "top_eV": 0.87, "images_height_A": [0.93, 0.49, 0.5, 0.46, 0.13, 0.0], "images_eV": [0.23, 0.16, 0.87, 0.13, 0.07, 0.06], "images_cell_moment_muB": [0, 0, 0, 0, 0, 0], "its_dips_relaxed": [{"minimum_eV": 0.02, "height_A": 0.32, "nearest_neighbours_A": {"Mo": [2.51, 2.7, 2.76], "Te": [2.65, 2.67, 2.88, 3.05, 3.13]}}]}, {"minimum_eV": 0.06, "height_A": 0.0, "nearest_neighbours_A": {"Mo": [2.37, 2.59, 2.72], "Te": [2.63, 2.63, 2.93, 2.93]}}, {"hop": "climbed", "top_eV": 0.87, "images_height_A": [-0.0, -0.32, -0.43, -0.5, -0.53, -0.93], "images_eV": [0.06, 0.0, 0.75, 0.87, 0.25, 0.23], "images_cell_moment_muB": [0, 0, 0, 0, 0, 0], "its_dips_relaxed": [{"minimum_eV": 0.0, "height_A": -0.33, "nearest_neighbours_A": {"Mo": [2.52, 2.71, 2.75], "Te": [2.64, 2.67, 2.88, 3.05, 3.14]}}]}, {"minimum_eV": 0.23, "height_A": -0.93, "nearest_neighbours_A": {"Mo": [2.44, 2.54, 3.02, 3.29], "Te": [2.75, 2.81, 2.81, 2.87]}}, {"hop": "a copy of another by symmetry", "top_eV": 0.91, "images_height_A": [-0.93, -1.07, -1.57, -1.59, -1.43, -1.42], "images_eV": [0.23, 0.59, 0.91, 0.73, 0.02, 0.04], "images_cell_moment_muB": [0.0, 0.0, 0.0, 0.0, 0.0, 2.0]}, {"minimum_eV": 0.04, "height_A": -1.42, "nearest_neighbours_A": {"Mo": [2.43, 2.43, 2.43]}}, {"hop": "a copy of another by symmetry", "top_eV": 0.1, "images_height_A": [-1.42, -1.43, -1.45, -1.45, -1.44], "images_eV": [0.04, 0.1, 0.04, 0.01, 0.0], "images_cell_moment_muB": [2.0, 2.0, 0.0, 0.0, 0.0]}, {"minimum_eV": 0.0, "height_A": -1.44, "nearest_neighbours_A": {"Mo": [2.39, 2.44, 2.45], "Te": [3.1]}}], "crosses_this_far_from_the_axis_A": 2.0, "higher_paths_tops_eV": [0.99]}, "structures": {"about": "Cartesian positions in Å, from r²SCAN+rVV10, of the guest and of 24 of the sheet's atoms about its way.", "cell": [[15.928, 3.065, 0.0], [-10.619, 12.261, 0.0], [0.0, 0.0, 18.0]], "empty": ["Mo -1.38 0.81 0.00", "Mo -3.51 4.02 0.00", "Te -1.70 2.90 1.77", "Te -1.70 2.90 -1.77", "Mo 3.48 -2.01 0.00", "Mo 1.39 0.79 0.00", "Te 3.36 0.02 1.77", "Te 3.36 0.02 -1.77", "Mo 0.00 4.02 0.00", "Te 1.70 2.88 1.77", "Te 1.70 2.88 -1.77", "Te -5.28 -3.04 1.79", "Te -5.28 -3.04 -1.79", "Mo -1.73 -5.05 0.00", "Mo -3.48 -2.01 0.00", "Te -1.66 -2.92 1.77", "Te -1.66 -2.92 -1.77", "Mo -5.23 1.04 0.00", "Te -3.35 0.03 1.77", "Te -3.35 0.03 -1.77", "Mo 1.72 -5.05 0.00", "Mo -0.01 -1.60 0.00", "Te 1.65 -2.91 1.77", "Te 1.65 -2.91 -1.77"], "landing_from_above": ["W -0.16 -0.15 1.46", "Mo -1.77 1.05 0.03", "Mo -3.54 4.07 -0.03", "Te -1.80 3.04 1.83", "Te -1.75 3.04 -1.86", "Mo 3.53 -2.08 0.01", "Mo 1.68 0.73 0.12", "Te 3.51 -0.07 1.87", "Te 3.44 -0.08 -1.83", "Mo -0.08 4.07 0.02", "Te 1.66 2.91 1.80", "Te 1.65 2.86 -1.69", "Te -5.31 -3.03 1.81", "Te -5.31 -3.03 -1.79", "Mo -1.72 -5.02 0.00", "Mo -3.59 -1.94 0.01", "Te -1.64 -2.85 1.75", "Te -1.67 -2.88 -1.73", "Mo -5.30 1.06 -0.02", "Te -3.53 0.06 1.83", "Te -3.50 0.03 -1.83", "Mo 1.79 -5.07 -0.04", "Mo 0.32 -1.96 -0.02", "Te 1.83 -3.08 1.85", "Te 1.89 -3.05 -1.95"], "top_of_the_path": ["W -0.99 -0.18 1.52", "Mo -0.93 1.07 -0.49", "Mo -3.55 4.05 -0.04", "Te -1.68 2.75 1.52", "Te -1.76 3.19 -2.03", "Mo 3.46 -2.02 0.02", "Mo 1.54 1.06 -0.02", "Te 3.39 0.03 1.79", "Te 3.40 0.02 -1.76", "Mo 0.05 4.07 -0.11", "Te 1.71 3.03 1.79", "Te 1.75 2.99 -1.88", "Te -5.33 -3.10 1.87", "Te -5.26 -3.04 -1.72", "Mo -1.77 -5.06 0.05", "Mo -3.49 -2.12 0.12", "Te -1.74 -3.05 2.00", "Te -1.77 -3.01 -1.78", "Mo -5.26 1.05 0.03", "Te -3.65 -0.08 1.98", "Te -3.29 0.00 -1.66", "Mo 1.74 -5.07 0.01", "Mo -0.13 -1.98 0.08", "Te 1.69 -3.00 1.82", "Te 1.68 -2.96 -1.80"]}, "notes_on_the_results": {"doubts": ["The top is a crossing of two electronic states, and not a smooth saddle. Other functionals would put that crossing elsewhere, so their single points there are probably too low."]}, "run_times": ["relaxation with r²SCAN+rVV10 in our DFT code (3 atoms): 9 s on 8 vCPUs (AMD EPYC).", "starting structures, relaxed by the learned potential PET-MAD-S 1.6 (61 atoms): 36 s on 4 vCPUs (AMD EPYC).", "r²SCAN+rVV10 relaxations in our DFT code, with searches for lower electronic states, 27 runs (61 to 62 atoms): 117 to 4,349 s each on 16 vCPUs (AMD EPYC, Intel Xeon).", "a search for resting places and paths, by the learned potential PET-MAD-S 1.6 (62 atoms): 2,633 s on 8 vCPUs (AMD EPYC).", "r²SCAN+rVV10 climbing elastic band in our DFT code, with a search for lower electronic states at its top, 7 runs (62 atoms): 568 to 3,032 s each on 16 vCPUs (AMD EPYC).", "single points in our DFT code, with searches for lower electronic states, by r²SCAN+rVV10, rev-vdW-DF2, RPBE, 7 runs (1 to 62 atoms): 36 to 2,393 s each on 16 vCPUs (AMD EPYC, AMD EPYC 9755, Intel Xeon 6975P-C).", "HSE06+rVV10 single point in our DFT code, started from r²SCAN+rVV10's, with searches for lower electronic states, 4 runs (1 to 62 atoms): 16 to 165 s each on one H200.", "single points in our DFT code, with searches for lower electronic states, by r²SCAN+rVV10 (61 atoms): 423 s on 16 vCPUs (AMD EPYC).", "r²SCAN+rVV10 relaxation of the solid metal in our DFT code (1 atoms): 9 s on 8 vCPUs (AMD EPYC)."]}